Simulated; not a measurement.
{"layers_of": "NH", "formula": "HN", "series": "Only the coverage changes.", "face": "Rh(100)", "about": "Part of a network of reactions for the thermal atomic layer deposition of Rh on itself. The slab was cut from the crystal at rev-vdW-DF2's lattice (a = 3.811 Å), and is 7.6 Å thick, with its lowest 60% of atoms held. In rev-vdW-DF2 its surface energy is 14% above that of the lowest face that was tried, (111). In rev-vdW-DF2's tests of this slab with Cl, CO and an adatom, a finer k-mesh than the energies' moved an energy of adsorption by up to 0.01 eV (0.6%), a wider cell (where the site was the same) by 0.007 eV (0.4%), and more held layers by 0.02 eV (1.1%), where the percentages are of those energies' mean size.", "method": "Plane-wave PAW DFT in our DFT code. rev-vdW-DF2 made the structures and vibrations, from starts that learned potentials proposed, and r²SCAN+rVV10, optB88-vdW and RPBE are single points on those structures. optB88-vdW is close kin to rev-vdW-DF2, so their agreement shows little. RPBE has no dispersion, so it binds large fragments too weakly, to the slab and to each other. A star marks what is adsorbed. Energies are electronic, with no zero-point energy unless they say so. PET-MAD ran with D3 dispersion. The slab is Rh80, with its lowest 48 atoms held, in a cell of 1.16 nm² by 22.5 Å, with a dipole correction. Its k-mesh is 2×2 shifted for structures and 3×3 for energies, which are extrapolated from a Gaussian smearing of 0.2 eV. Each energy had a search for lower electronic states. rev-vdW-DF2's also tested for a magnet, and the other methods have spin only where it found one. Each layer is the lowest that was found with every copy whole and touching the slab, and with no atom of the slab over about 1.8 Å from its site. It has to repeat with the cell, so an order that doesn't fit is missed. Copies may not come within bonding distance, of about 1.25 single bonds, except by metal, Si or B atoms, or as bare P. Nothing here tests a layer against breaking up, or against a compound of the film.", "known_errors": ["Against 9 binding energies of H, O and small molecules on Ru, Rh and Ir, derived from measurements, the mean absolute error was 0.33 eV (29% of the mean size) in rev-vdW-DF2, 0.49 (43%) in r²SCAN+rVV10, 0.33 (29%) in optB88-vdW and 0.29 (25%) in RPBE. In rev-vdW-DF2, all of them were too strong. RPBE's error is mostly that of NH₃ and two alkanes, which it binds too weakly or not at all. In rev-vdW-DF2, 7 differences between them of over 0.2 eV (0.61 on average) were 25% off, and 100% had the right sign. So rev-vdW-DF2 missed our pass mark (0.2 eV and 25%, with differences under 50% off and 85% right in sign). Trends between faces are barely tested. No measured case had a halogen, a precursor or a large ligand, or was on Mo or a compound.", "Against the 7 densest layers seen in vacuum on Ru and Rh, the mean absolute error was 0.10 of a layer (17% of the mean size) in rev-vdW-DF2, 0.14 (23%) in r²SCAN+rVV10, 0.10 (17%) in optB88-vdW and 0.08 (14%) in RPBE. Ours end where one more molecule binds by under 30 kT, partly at assumed temperatures, and Cl's and Br's were 56% and 31% too dense in rev-vdW-DF2, though slow sticking may limit the measured ones. Against 2 measured falls of binding with coverage on Ru, the mean absolute error was 0.18 eV (41% of the mean size) in rev-vdW-DF2, 0.15 (34%) in r²SCAN+rVV10, 0.18 (40%) in optB88-vdW and 0.07 (16%) in RPBE. So rev-vdW-DF2 met our pass mark (20% in the layers, and 0.2 eV and 50% in the falls). No measured case was of a large ligand, or on Mo or a compound.", "For 42 random fragments and faces, a search twice as long from another seed differed by 0.010 eV a copy on average over 216 counts (4% of their mean change with coverage), and 0.24 at worst, where no atom of the slab had moved by over 0.8 Å. Where one had, it was 0.037 eV a copy on average over 69 counts (11% of their mean change with coverage), and 0.23 at worst.", "In 54 random cases with no spin in the narrower cells, VASP's r²SCAN+rVV10 gave the changes in a copy's mean energy with coverage within 0.011 eV of this program's on average (2.4% of their mean size), and 0.05 eV at worst."], "search": "At each count the learned potential PET-MAD began 64 to 96 relaxations, of ordered and random arrangements and of changes to the lowest. Another learned potential also ranked the lowest, with short anneals. DFT relaxed up to 4 of each count, and a lower one may exist.", "reaction": "NH3(g) → NH* + H2(g)", "how_to_read": "A further copy's energy is the mean for those added since the row before. Structures have z from the clean slab's highest atom. Distances between copies leave out H. Only the last listed copy vibrates, with everything else still, and it needn't be a typical one.", "clean_face_in_rev-vdW-DF2": {"sides_Å": [[10.78, 0.0], [0.0, 10.78]], "repeats_of_its_smallest_cell": 16, "work_function_eV": 5.37, "highest_atoms_Å": "Rh 1.35 1.35 -1.82; Rh 1.35 4.04 -1.82; Rh 1.35 6.74 -1.82; Rh 1.35 9.43 -1.82; Rh 4.04 1.35 -1.82; Rh 4.04 4.04 -1.82; Rh 4.04 6.74 -1.82; Rh 4.04 9.43 -1.82; Rh 6.74 1.35 -1.82; Rh 6.74 4.04 -1.82; Rh 6.74 6.74 -1.82; Rh 6.74 9.43 -1.82; Rh 9.43 1.35 -1.82; Rh 9.43 4.04 -1.82; Rh 9.43 6.74 -1.82; Rh 9.43 9.43 -1.82; Rh 0.00 0.00 0.00; Rh 0.00 2.70 0.00; Rh 0.00 5.39 0.00; Rh 0.00 8.09 0.00; Rh 2.70 0.00 0.00; Rh 2.70 2.70 0.00; Rh 2.70 5.39 0.00; Rh 2.70 8.09 0.00; Rh 5.39 0.00 0.00; Rh 5.39 2.70 0.00; Rh 5.39 5.39 0.00; Rh 5.39 8.09 0.00; Rh 8.09 0.00 0.00; Rh 8.09 2.69 0.00; Rh 8.08 5.39 0.00; Rh 8.09 8.09 0.00"}, "layers": [{"copies": 1, "per_nm²": 0.9, "each_further_copy_eV": {"rev-vdW-DF2": -0.46, "r²SCAN+rVV10": -0.53, "optB88-vdW": -0.44, "RPBE": 0.1, "range": "0.63 eV, 165% of their mean size (0.09 eV without RPBE)", "signs": "differ, but only by RPBE's"}, "in_rev-vdW-DF2": {"copies_by_their_bonds": {"N to 4 Rh": 1}, "bonds_to_the_slab_Å": {"N–Rh": "2.11 to 2.12"}, "mean_bader_charge_e": -0.57, "work_function_eV": 5.14, "largest_move_of_a_slab_atom_Å": 0.05, "the_last_copy's_wavenumbers_cm-1": "319 322 432 803 804 3311", "structure_Å": "N 6.74 9.43 1.00; H 6.74 9.43 2.03"}}, {"copies": 4, "per_nm²": 3.4, "each_further_copy_eV": {"rev-vdW-DF2": -0.44, "r²SCAN+rVV10": -0.52, "optB88-vdW": -0.41, "RPBE": 0.13, "range": "0.65 eV, 173% of their mean size (0.11 eV without RPBE)", "signs": "differ, but only by RPBE's"}, "mean_of_all_copies_eV": {"rev-vdW-DF2": -0.44, "r²SCAN+rVV10": -0.52, "optB88-vdW": -0.42, "RPBE": 0.12}, "in_rev-vdW-DF2": {"copies_by_their_bonds": {"N to 4 Rh": 4}, "bonds_to_the_slab_Å": {"N–Rh": "2.12"}, "to_the_nearest_other_copy_Å": "5.39", "mean_bader_charge_e": -0.59, "work_function_eV": 4.47, "largest_move_of_a_slab_atom_Å": 0.05, "the_last_copy's_wavenumbers_cm-1": "323 323 430 795 796 3313", "structure_Å": "N 6.74 9.43 1.00; H 6.74 9.43 2.03; N 6.74 4.04 1.00; H 6.74 4.04 2.03; N 1.35 9.43 1.00; H 1.35 9.43 2.03; N 1.35 4.04 1.00; H 1.35 4.04 2.03"}}, {"copies": 6, "per_nm²": 5.2, "each_further_copy_eV": {"rev-vdW-DF2": -0.1, "r²SCAN+rVV10": -0.1, "optB88-vdW": -0.1, "RPBE": 0.43, "range": "0.53 eV, 290% of their mean size (0.00 eV without RPBE)", "signs": "differ, but only by RPBE's"}, "mean_of_all_copies_eV": {"rev-vdW-DF2": -0.33, "r²SCAN+rVV10": -0.38, "optB88-vdW": -0.31, "RPBE": 0.23}, "in_rev-vdW-DF2": {"copies_by_their_bonds": {"N to 4 Rh": 6}, "bonds_to_the_slab_Å": {"N–Rh": "2.10 to 2.17"}, "to_the_nearest_other_copy_Å": "3.84", "mean_bader_charge_e": -0.59, "work_function_eV": 3.98, "largest_move_of_a_slab_atom_Å": 0.09, "the_last_copy's_wavenumbers_cm-1": "304 307 414 811 814 3305", "structure_Å": "N 1.30 9.43 1.04; H 1.27 9.43 2.07; N 6.78 4.04 1.04; H 6.82 4.04 2.07; N 1.30 4.04 1.04; H 1.27 4.04 2.07; N 4.04 1.35 1.06; H 4.04 1.35 2.09; N 6.78 9.43 1.04; H 6.82 9.43 2.07; N 4.04 6.74 1.06; H 4.04 6.74 2.09"}}, {"copies": 8, "per_nm²": 6.9, "each_further_copy_eV": {"rev-vdW-DF2": -0.09, "r²SCAN+rVV10": -0.08, "optB88-vdW": -0.09, "RPBE": 0.43, "range": "0.52 eV, 301% of their mean size (0.01 eV without RPBE)", "signs": "differ, but only by RPBE's"}, "mean_of_all_copies_eV": {"rev-vdW-DF2": -0.27, "r²SCAN+rVV10": -0.31, "optB88-vdW": -0.26, "RPBE": 0.28}, "in_rev-vdW-DF2": {"copies_by_their_bonds": {"N to 4 Rh": 8}, "bonds_to_the_slab_Å": {"N–Rh": "2.14 to 2.15"}, "to_the_nearest_other_copy_Å": "3.81", "mean_bader_charge_e": -0.59, "work_function_eV": 3.54, "largest_move_of_a_slab_atom_Å": 0.09, "the_last_copy's_wavenumbers_cm-1": "302 303 414 810 811 3295", "structure_Å": "N 1.35 6.74 1.07; H 1.35 6.74 2.10; N 9.43 4.04 1.07; H 9.43 4.04 2.10; N 9.43 9.43 1.07; H 9.43 9.43 2.10; N 6.74 6.74 1.07; H 6.74 6.74 2.10; N 4.04 9.43 1.07; H 4.04 9.43 2.10; N 6.74 1.35 1.07; H 6.74 1.35 2.10; N 4.04 4.04 1.07; H 4.04 4.04 2.10; N 1.35 1.35 1.07; H 1.35 1.35 2.10"}}, {"copies": 10, "per_nm²": 8.6, "each_further_copy_eV": {"rev-vdW-DF2": 1.24, "r²SCAN+rVV10": 1.21, "optB88-vdW": 1.15, "RPBE": 1.66, "range": "0.51 eV, 39% of their mean size (0.09 eV without RPBE)", "signs": "agree"}, "mean_of_all_copies_eV": {"rev-vdW-DF2": 0.03, "r²SCAN+rVV10": 0.0, "optB88-vdW": 0.02, "RPBE": 0.55}, "in_rev-vdW-DF2": {"copies_by_their_bonds": {"N to 3 Rh": 8, "N to 4 Rh": 2}, "bonds_to_the_slab_Å": {"N–Rh": "1.98 to 2.12"}, "to_the_nearest_other_copy_Å": "3.08", "mean_bader_charge_e": -0.56, "work_function_eV": 3.08, "largest_move_of_a_slab_atom_Å": 0.32, "the_last_copy_is_bonded": "N to 3 Rh", "the_last_copy's_wavenumbers_cm-1": "355 424 515 713 823 3282", "structure_Å": "N 4.40 3.69 1.25; H 4.34 3.75 2.27; N 9.79 9.08 1.25; H 9.73 9.13 2.27; N 6.74 9.43 1.09; H 6.74 9.43 2.12; N 6.39 6.38 1.25; H 6.44 6.44 2.27; N 1.00 0.99 1.25; H 1.05 1.05 2.27; N 3.68 9.78 1.25; H 3.75 9.73 2.27; N 1.35 4.04 1.09; H 1.35 4.04 2.12; N 1.70 7.10 1.25; H 1.64 7.03 2.28; N 9.07 4.39 1.25; H 9.14 4.34 2.28; N 7.09 1.71 1.25; H 7.04 1.64 2.27"}}, {"copies": 12, "per_nm²": 10.3, "mean_of_all_copies_eV": {"rev-vdW-DF2": 0.25, "r²SCAN+rVV10": 0.23, "optB88-vdW": 0.23, "RPBE": 0.77}, "in_rev-vdW-DF2": {"copies_by_their_bonds": {"N to 3 Rh": 6, "N to 4 Rh": 5, "N to 2 Rh": 1}, "bonds_to_the_slab_Å": {"N–Rh": "1.96 to 2.23"}, "to_the_nearest_other_copy_Å": "2.73 to 3.27", "mean_bader_charge_e": -0.56, "work_function_eV": 3.08, "largest_move_of_a_slab_atom_Å": 1.6, "the_last_copy_is_bonded": "N to 2 Rh", "the_last_copy's_wavenumbers_cm-1": "187 429 478 686 930 3147", "structure_Å": "N 1.46 4.13 1.09; H 1.42 4.09 2.12; N 9.38 6.73 1.13; H 9.39 6.74 2.16; N 4.36 2.72 1.46; H 4.21 2.77 2.48; N 9.33 3.88 1.07; H 9.37 3.94 2.10; N 9.42 9.60 1.09; H 9.45 9.59 2.12; N 1.39 1.18 1.10; H 1.39 1.17 2.13; N 6.46 5.21 1.48; H 6.60 5.16 2.50; N 4.27 -0.14 1.50; H 4.05 -0.21 2.50; N 6.41 8.17 1.42; H 6.52 8.22 2.44; N 7.31 1.31 1.39; H 7.54 1.32 2.40; N 3.61 6.64 1.34; H 3.42 6.62 2.36; N 1.33 8.13 1.57; H 1.30 7.25 2.13"}}, {"copies": 14, "per_nm²": 12.0, "mean_of_all_copies_eV": {"rev-vdW-DF2": 0.3, "r²SCAN+rVV10": 0.25, "optB88-vdW": 0.28, "RPBE": 0.84}, "in_rev-vdW-DF2": {"copies_by_their_bonds": {"N to 3 Rh": 14}, "bonds_to_the_slab_Å": {"N–Rh": "1.95 to 2.03"}, "to_the_nearest_other_copy_Å": "2.62 to 2.83", "mean_bader_charge_e": -0.54, "work_function_eV": 2.63, "largest_move_of_a_slab_atom_Å": 1.44, "the_last_copy's_wavenumbers_cm-1": "467 489 524 778 858 3217", "structure_Å": "N 3.60 1.34 1.42; H 3.47 1.33 2.44; N 1.01 2.68 1.39; H 1.08 2.67 2.42; N 6.39 5.44 1.33; H 6.45 5.47 2.36; N 6.40 2.71 1.39; H 6.47 2.72 2.42; N 1.05 8.11 1.25; H 1.15 8.14 2.28; N 6.44 8.06 1.25; H 6.54 8.04 2.28; N 1.00 10.73 1.33; H 1.06 10.70 2.36; N 3.58 9.30 1.37; H 3.44 9.27 2.39; N 6.44 10.74 1.33; H 6.55 10.72 2.36; N 8.99 4.05 1.42; H 8.86 4.06 2.44; N 8.97 6.87 1.37; H 8.83 6.90 2.39; N 8.97 1.22 1.36; H 8.83 1.18 2.38; N 1.05 5.43 1.33; H 1.16 5.45 2.36; N 3.58 4.17 1.36; H 3.44 4.21 2.38"}}, {"copies": 16, "per_nm²": 13.8, "mean_of_all_copies_eV": {"rev-vdW-DF2": 0.37, "r²SCAN+rVV10": 0.32, "optB88-vdW": 0.36, "RPBE": 0.93}, "in_rev-vdW-DF2": {"copies_by_their_bonds": {"N to 3 Rh": 16}, "bonds_to_the_slab_Å": {"N–Rh": "1.95 to 2.01"}, "to_the_nearest_other_copy_Å": "2.69 to 2.70", "mean_bader_charge_e": -0.54, "work_function_eV": 2.33, "largest_move_of_a_slab_atom_Å": 1.42, "the_last_copy's_wavenumbers_cm-1": "483 534 541 814 873 3191", "structure_Å": "N 9.05 2.69 1.38; H 9.12 2.69 2.41; N 3.66 2.69 1.38; H 3.73 2.69 2.41; N 9.05 5.39 1.38; H 9.12 5.39 2.41; N 3.66 5.39 1.38; H 3.73 5.39 2.41; N 9.05 0.00 1.38; H 9.12 0.00 2.41; N 3.66 0.00 1.38; H 3.73 0.00 2.41; N 9.05 8.08 1.38; H 9.12 8.08 2.41; N 3.66 8.08 1.38; H 3.73 8.08 2.41; N 0.87 9.43 1.37; H 0.74 9.43 2.40; N 6.26 4.04 1.38; H 6.13 4.04 2.40; N 6.26 6.74 1.38; H 6.13 6.74 2.40; N 6.26 1.35 1.38; H 6.13 1.35 2.40; N 6.26 9.43 1.38; H 6.13 9.43 2.40; N 0.87 4.04 1.38; H 0.74 4.04 2.40; N 0.87 6.74 1.38; H 0.74 6.74 2.40; N 0.87 1.35 1.37; H 0.74 1.35 2.40"}}], "denser_layers": "With 17 copies PET-MAD's relaxations left no such layer: two copies came within bonding distance (30 starts); one of the slab's atoms left its site (2 starts). DFT didn't try that count. So the last row is where the search ended, and a real layer may saturate before or after it.", "unevenness": "In rev-vdW-DF2 these counts lie above patches of a thinner and a denser layer: 10 (0.44 eV a cell), 12 (1.09 eV a cell). Either the copies gather into islands, or the denser layer rebuilds the face, or the cell or the search missed a lower arrangement.", "whether_the_methods_agree_on_further_copies": {"margin_eV": 0.05, "on_each_member's_sign": {"agree": 1, "disagree": 4}, "on_each_pair's_order": {"agree": 8, "disagree": 0, "too_close_to_tell": 2}}, "doubts": ["Some of these results are doubtful; see the notes after them."], "notes_on_the_results": {"doubts": ["With 12, 14, 16 in the cell, atoms of the slab move by up to 1.6 Å, which the listed structures don't show. So those energies include a lifting of atoms or a rebuilding of the face, which wasn't searched for itself. They can lie several eV a cell above the lowest, so no further copy's energy is listed between such a row and the next."]}, "run_times": ["a search for a fragment's layers with the learned potential PET-MAD (116 atoms): 2,393 s on 16 vCPUs (AMD EPYC).", "anneals by molecular dynamics, and relaxations with a learned potential, and not DFT, 8 runs (82 to 112 atoms): 88 to 130 s each on one shared H100.", "relaxations with a learned potential, and not DFT, 8 runs (82 to 112 atoms): 1 to 2 s each on one shared H100.", "rev-vdW-DF2 relaxation of a slab in our DFT code, 29 runs (80 to 112 atoms): 52 to 319 s each on 16 vCPUs (AMD EPYC, Intel Xeon).", "rev-vdW-DF2 single point on a slab in our DFT code, with a search for lower electronic states, 10 runs (80 to 112 atoms): 26 to 1,441 s each on 16 vCPUs (AMD EPYC, Intel Xeon).", "r²SCAN+rVV10 single point on a slab in our DFT code, with a search for lower electronic states, 9 runs (80 to 112 atoms): 148 to 309 s each on 16 vCPUs (AMD EPYC, Intel Xeon).", "optB88-vdW single point on a slab in our DFT code, with a search for lower electronic states, 9 runs (80 to 112 atoms): 59 to 176 s each on 16 vCPUs (AMD EPYC, Intel Xeon).", "RPBE single point on a slab in our DFT code, with a search for lower electronic states, 9 runs (80 to 112 atoms): 41 to 109 s each on 16 vCPUs (AMD EPYC, Intel Xeon).", "rev-vdW-DF2 force constants of an adsorbate by finite differences in our DFT code, 8 runs (82 to 112 atoms): 193 to 665 s each on 16 vCPUs (AMD EPYC, Intel Xeon)."]}